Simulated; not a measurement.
{"formula": "HoRu2Ge2", "space_group": "I4/mmm", "property": "electric field gradients and quadrupole couplings", "method": {"name": "r²SCAN", "program": "our DFT code", "known_error": "In our tests on 74 crystals, 83 quadrupole couplings of various elements lay typically 10% from the measured ones, and within 25% four times in five, though small ones can be far off."}, "notes": ["The gradients are for atoms at rest. Vzz is the tensor's principal value of largest size. A coupling is the size of eQVzz/h, for the isotope's tabulated quadrupole moment Q (Stone, IAEA, INDC(NDS)-0833, 2021).", "In our tests on five metals of lanthanides with 4f in the core, each relaxed in both codes, our DFT code's and VASP's gradients at atoms other than the lanthanide and Pt differed by up to a quarter, and small ones and their asymmetries by more.", "Any hyperfine field from the 4f moments of Ho is left out.", "The remaining notes are on the crystal's structure and ground state.", "Ho is calculated as trivalent, with its 4f electrons held in the core, so their moment and levels are left out. Its PAW file is pslibrary's, regenerated with an added f projector that was set by agreement with VASP."], "caution": "Some of these results are doubtful; see the notes after them.", "structure": {"cell": {"a": 4.232, "c": 9.752}, "sites": [["Ho", "2a", 0, 0, 0], ["Ru", "4d", 0, 0.5, 0.25], ["Ge", "4e", 0, 0, 0.3696]], "relaxed_in": "r²SCAN", "starting_structure": "a calculated one from the Materials Project"}, "values": {"sites": {"Ho": {"Vzz_1e21_V_per_m2": null}, "Ru": {"Vzz_1e21_V_per_m2": 4.54, "asymmetry": 0.0, "isotope": "101Ru", "quadrupole_coupling_size_MHz": 50.5, "highest_NQR_line_MHz": 15.2}, "Ge": {"Vzz_1e21_V_per_m2": 6.54, "asymmetry": 0.0, "Vzz_axis": "along c (towards a neighbouring Ge)", "isotope": "73Ge", "quadrupole_coupling_size_MHz": 31.0, "highest_NQR_line_MHz": 5.17}}}, "ground_state": {"method": "r²SCAN", "program": "our DFT code", "energy_above_hull_meV_per_atom": 0, "magnetic_order_without_4f_moments": "none"}, "notes_on_the_results": {"notes": ["In 10²¹ V/m², Vzz comes out as −19.5 (asymmetry 0.00) at Ho. That isn't given as a value, since the 4f electrons are frozen as a round shell, which leaves out their own gradient.", "By Löwdin's projections, Ge's p orbital along the axis of Vzz holds 0.91 electrons, and the two across it 1.01 each on average. These counts move charge from anions to cations, so they compare only between sites with like neighbours, and to about 0.03 electron. In our tests an imbalance of under 0.2 electron followed the gradient poorly.", "At Ru, a coarser mesh of k-points may change the gradient by up to a quarter, or by 0.04 × 10²¹ V/m² where it is small."]}, "run_times": {"this_property": ["Our DFT code, r²SCAN single point with electric field gradients, 2 runs (5 atoms): 16 s (2,025 k-points) and 30 s (4,500 k-points) on 4 vCPUs (AMD EPYC).", "Our DFT code, r²SCAN single point (5 atoms, 972 k-points): 13 s on 4 vCPUs (AMD EPYC).", "Together these used 3.9 vCPU-minutes."]}}